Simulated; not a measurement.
{"formula": "KMoCl5", "space_group": "C2/c", "property": "band gap", "method": {"name": "HSE06, without phonons or spin–orbit coupling", "program": "dft", "known_error": "In our one test on a magnet of a 4d or 5d metal HSE06's gap was about 2 eV wider than the measured one, and in 44 magnetic insulators of 3d metals it missed by 0.7 eV on average."}, "notes": ["Whether the gap is direct is judged in the zone of the magnetic cell, which is twice as large as the crystal's primitive cell and folds its bands.", "An atomic sphere holds only a third to three quarters of a 4d or 5d ion's spin.", "The remaining notes are on the crystal's structure and ground state.", "r²SCAN+U+rVV10 can choose the wrong magnetic order, or give one to a crystal that really has none."], "caution": "The crystal's structure or ground state is in some doubt; see the notes after the results.", "values": {"band_gap_eV": 1.72, "gap_type": "direct", "least_direct_gap_eV": 1.72, "sizes_of_the_largest_moments_within_atomic_spheres_μB": {"Mo": 1.35}}, "structure": {"cell": {"a": 12.442, "b": 6.913, "c": 9.752, "beta": 111.83}, "sites": [["K", "4e", 0, 0.4867, 0.25], ["Mo", "4a", 0, 0, 0], ["Cl", "4e", 0, 0.9303, 0.25], ["Cl", "8f", 0.1266, 0.2674, 0.5395], ["Cl", "8f", 0.1573, 0.2124, 0.1029]], "relaxed_in": "r²SCAN+U+rVV10 (U = 2.7 eV on Mo)", "starting_structure": "a calculated one from the Alexandria database"}, "ground_state": {"method": "r²SCAN+U+rVV10", "program": "dft", "energy_above_hull_meV_per_atom": 85, "band_gap_eV": 1.28, "magnetic_order": "antiferromagnetic"}, "notes_on_the_results": {"notes": ["The remaining notes are on the crystal's structure and ground state.", "The gap in r²SCAN+U+rVV10 may be too narrow, but a U on Mo or W can also open a gap in a crystal that is really a metal."]}, "run_times": {"this_property": ["HSE06 single point with band energies, 2 runs (28 atoms, 12 k-points, bands at 8 k-points, spin-polarised): 85 s to 1.9 min each on 32 vCPUs (Intel Xeon).", "PBEsol+U single point, 2 runs (28 atoms, 9 k-points, spin-polarised): 21 to 89 s each on 4 vCPUs (Intel Xeon).", "PBEsol+U search for the lowest filling of the orbitals (28 atoms, 9 k-points, spin-polarised, light settings): 5.2 min on 4 vCPUs (Intel Xeon).", "Together these used 2.3 vCPU-hours."]}}